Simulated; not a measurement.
{"formula": "Ba4B11O20F", "space_group": "Cmc2_1", "property": "relaxed structure and ground state", "method": {"name": "r²SCAN+D3", "program": "dft", "in_general": "The crystal is relaxed with density functional theory in a plane-wave PAW code, using r²SCAN+D3, with spin. That is r²SCAN, a meta-GGA functional, with the D3(BJ) correction for dispersion forces. DFT starts from a learned potential's guess (PET-MAD or PET-OMat) where that lies near the starting structure, and from the starting structure too where the guess goes far. A few collinear magnetic orders are tried wherever a moment survives, and the relaxation keeps the starting symmetry unless such an order lowers it. All this is at 0 K, for perfectly ordered crystals, without zero-point energy, spin–orbit coupling or a Hubbard U. D3 adds an attraction between pairs of atoms, whose strength goes by their elements and their numbers of neighbours. It is used with Becke–Johnson damping and without its three-body term. D4 has one, but its pair terms differ too, since they depend on charges and have other fitted numbers. In the binding between layers, chains or molecules, that difference outweighed the triples in about half of 38 crystals that we compared. For some elements the pairs' strength can change abruptly with the number of neighbours, which put steps of up to 75 meV per atom in the energies of their measured crystals as we scaled the cells. Such steps turned up with Cr, Mn, Fe, Co, Ni, Ge, Mo, Tc, Ru, Pd, In, Sn, W, Re, Tl and Pb, though seldom with some of them."}, "structure": {"cell": {"a": 18.787, "b": 10.673, "c": 8.606}, "sites": [["Ba", "4a", 0, 0.086, 0], ["Ba", "4a", 0, 0.3262, 0.3758], ["Ba", "8b", 0.1727, 0.2527, 0.7104], ["B", "4a", 0, 0.3304, 0.7867], ["B", "8b", 0.0653, 0.4199, 0.0188], ["B", "8b", 0.1479, 0.255, 0.1096], ["B", "8b", 0.1626, 0.1003, 0.3212], ["B", "8b", 0.1792, 0.0324, 0.0554], ["B", "8b", 0.1903, 0.469, 0.0348], ["O", "4a", 0, 0.2413, 0.6765], ["O", "4a", 0, 0.4795, 0.0629], ["O", "8b", 0.0631, 0.3728, 0.8547], ["O", "8b", 0.0799, 0.3152, 0.1215], ["O", "8b", 0.1227, 0.4846, 0.5269], ["O", "8b", 0.1416, 0.1443, 0.0093], ["O", "8b", 0.1524, 0.0799, 0.4759], ["O", "8b", 0.1657, 0.0017, 0.2209], ["O", "8b", 0.1715, 0.22, 0.2689], ["O", "8b", 0.203, 0.342, 0.0442], ["O", "8b", 0.2442, 0.4456, 0.5326], ["F", "4a", 0, 0.0884, 0.2976]], "relaxed_in": "r²SCAN+D3", "starting_structure": "a measured one from the Crystallography Open Database", "before_relaxation": {"space_group": "Cmc2_1", "cell": {"a": 18.811, "b": 10.715, "c": 8.603}, "sites": [["Ba", "4a", 0, 0.0865, 0], ["Ba", "4a", 0, 0.3266, 0.3717], ["Ba", "8b", 0.1743, 0.2508, 0.7132], ["B", "4a", 0, 0.3301, 0.7835], ["B", "8b", 0.0645, 0.4166, 0.0134], ["B", "8b", 0.1469, 0.2542, 0.1118], ["B", "8b", 0.1617, 0.0993, 0.3238], ["B", "8b", 0.1805, 0.0322, 0.059], ["B", "8b", 0.1903, 0.4664, 0.0361], ["O", "4a", 0, 0.2413, 0.6697], ["O", "4a", 0, 0.4785, 0.0554], ["O", "8b", 0.0621, 0.3686, 0.8509], ["O", "8b", 0.079, 0.3133, 0.1162], ["O", "8b", 0.1223, 0.4896, 0.5211], ["O", "8b", 0.143, 0.1431, 0.0106], ["O", "8b", 0.1534, 0.0794, 0.4788], ["O", "8b", 0.1665, 0.0025, 0.2238], ["O", "8b", 0.168, 0.2201, 0.2725], ["O", "8b", 0.2033, 0.3413, 0.0495], ["O", "8b", 0.2431, 0.4474, 0.5357], ["F", "4a", 0, 0.0881, 0.2976]]}}, "values": {"volume_Å3_per_atom": 11.98, "density_g_per_cm3": 3.88, "formation_energy_eV_per_atom": -2.922, "band_gap_eV": 5.65, "least_direct_gap_eV": 5.66, "magnetic_order": "none"}, "measured": ["Measured at an unlisted temperature: a = 18.811 Å, b = 10.715 Å and c = 8.603 Å (Wu et al., Journal of the American Chemical Society, 2013; COD 4119492). The relaxed volume is 0.5% smaller. In the measured cell, the relaxed fractional coordinates put every atom within 0.08 Å of its measured place."], "notes_on_the_results": {"notes": ["Relaxed Ba₄B₁₁O₂₀F: space group Cmc2_1, 72 atoms in the primitive cell, 11.98 Å³ per atom, 3.88 g/cm³", "Neighbours: Ba1 has 2 F at 2.55 and 2.56 Å and 5 O (2 at 2.73, 2 at 3.05 and 1 at 3.24 Å) [2 more O at 3.37 Å]. Ba2 has 1 F at 2.63 Å and 7 O (4 at 2.63 to 2.74 and 3 at 3.14 to 3.15 Å) [2 more O at 3.43 Å]. Ba3 has 10 O at 2.72 to 3.26 Å [2 more O at 3.82 Å]. B1, B4 and B6 have 3 O at 1.34 to 1.40 Å. B2, B3 and B5 have 4 O at 1.43 to 1.50 Å. O1 has 1 B at 1.34 Å and 4 Ba (1 at 2.74, 1 at 3.24 and 2 at 3.26 Å). O2, O3, O7, O8 and O11 have 2 B at 1.36 to 1.50 Å (116 to 128° apart) and 1 Ba at 2.63 to 2.90 Å. O4 has 2 B at 1.43 and 1.45 Å (118° apart) and 2 Ba at 2.66 and 3.05 Å. O5 and O10 have 2 B at 1.37 to 1.50 Å (115 to 121° apart) and 2 Ba at 2.92 to 3.14 Å. O6 has 2 B at 1.44 and 1.47 Å (118° apart) and 2 Ba at 2.73 and 2.88 Å. O9 has 2 B at 1.36 and 1.49 Å (120° apart) and 1 Ba at 2.99 Å. F has 3 Ba (1 at 2.55, 1 at 2.56 and 1 at 2.63 Å). The shortest Ba–B distance is 3.19 Å.", "DFT ends in this structure both from the starting structure and from a learned potential's guess.", "Formation energy: −2.922 eV per atom, from bcc Ba (space group Im-3m), α-rhombohedral B (space group R-3m), O₂ molecules and F₂ molecules.", "Magnetism: no moments survive from a start with parallel spins.", "Band gap (r²SCAN+D3): 5.65 eV, indirect, from a point near k = (0, 0, 0.31) to Γ. At their nearest, the two edges' k-points lie 0.22 Å⁻¹ apart. The least direct gap is 5.66 eV, at Γ. Here k is in the reciprocal axes of the conventional cell."]}, "run_times": {"this_calculation": ["The learned potential PET-MAD, first guess at the structure, which DFT may not use (72 atoms): 32 s on 4 vCPUs (AMD EPYC).", "r²SCAN+D3 single point, 3 runs (72 atoms): from 30 s (48 k-points) to 33 s (16 k-points, spin-polarised) on 16 vCPUs (AMD EPYC), summing to 96 s.", "r²SCAN+D3 relaxation, 2 runs (72 atoms): 15 s (8 k-points, 6 steps) and 23 s (16 k-points, 7 steps) on 16 vCPUs (AMD EPYC).", "r²SCAN+D3 single point with band energies, 2 runs (72 atoms, 16 k-points): 21 s (bands at 11 k-points) and 2.2 min (bands at 40 k-points) on 16 vCPUs.", "s-dftd3, D3 dispersion energies at several volumes (72 atoms): 1 s on 4 vCPUs (AMD EPYC).", "Together these used 78 vCPU-minutes."]}}